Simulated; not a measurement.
{"formula": "In2Se3", "space_group": "Cc", "property": "point defect", "of": {"defect": "Mg on In's site", "site": ["In", "4a", 0, 0.0847, 0]}, "method": {"name": "r²SCAN+rVV10 supercell at one k-point, searched from several starting structures in PBEsol, corrected for its size, and set against HSE06's band edges", "program": "VASP 6.6.1, with our DFT code for the band edges and the permittivity, and pydefect 0.10.1 for the correction", "known_error": "Twenty-four acceptors' levels were 0.26 eV from measured ones on average, and mostly too deep; formation energies were 0.5 eV off for Schottky and Frenkel pairs, nearly all in halides, and a like calculation of neutral oxygen vacancies was 0.8 eV off."}, "notes": ["Charges from +1 to −1 were calculated, in a supercell of 50 atoms whose images lie 11.6 Å apart. There, at one mean-value k-point, away from Γ, VASP relaxed eleven defect structures with PBEsol, and then, with r²SCAN+rVV10, the best at each charge that the defect held. A relaxation stops, often at its first step in the second functional, once it is predicted to gain under 4 meV more in the first or 8 meV in the second, and that gain is counted. One that runs out of steps may have up to 50 meV left. The size correction (after Kumagai and Oba) uses a static permittivity of 9.7 to 13.5 by axis. Of two sites it is on the one that is lowest at a charge of −1, by 0.01 eV in PBEsol. Its other charges were started only there, and on another site its levels may differ.", "This Mg has no valence electron left to give once the defect's charge is −1, so at +1 the further holes are on the host's atoms. Only the nearest neighbours are listed, so longer bonds may be left out."], "caution": "Some of these results are doubtful; see the notes after them.", "values": {"host_band_gap_eV": 1.48, "stable_charges": [-1], "further_charges_may_be_stable": true, "transition_levels": [], "formation_energy_with_fermi_level_at_valence_band_top_eV": {"-1": 1.4}, "formation_energy_with_fermi_level_in_mid_gap_eV": 0.66, "growth_for_these_energies": {"favours_the_defect": "most", "chemical_potentials_from_elements_at_0_K_eV": {"Mg": -3.07, "In": -1.66}, "in_equilibrium_with": ["elemental Se", "solid MgIn₂Se₄ from the Materials Project"]}}, "structure": {"cell": {"a": 7.093, "b": 12.275, "c": 7.077, "beta": 109.23}, "sites": [["In", "4a", 0, 0.0847, 0], ["In", "4a", 0.0281, 0.2558, 0.5036], ["Se", "4a", 0.1249, 0.4243, 0.3517], ["Se", "4a", 0.138, 0.2669, 0.8956], ["Se", "4a", 0.1781, 0.0801, 0.3912]], "relaxed_in": "r²SCAN+rVV10", "starting_structure": "a calculated one from the Alexandria database"}, "ground_state": {"method": "r²SCAN+rVV10", "program": "our DFT code", "energy_above_hull_meV_per_atom": 9, "magnetic_order": "none"}, "repeats": [{"of": "the study of a defect", "report": ["With r²SCAN+rVV10, our DFT code recomputed the charge states that are stable or nearly so, on VASP's structures, with its own PAW files and elemental energies. The conditions of growth, the permittivity and HSE06's shift of the band edges weren't recomputed. Our DFT code's orbitals weren't examined, so VASP's runs decide which states count, and which of them move with a band edge. VASP's values are in brackets. Counting from the valence-band top, it has (+1/−1) at 0.08 eV (0.07 eV). The defect's formation energy in mid-gap is 0.70 eV (0.66 eV).", "The repeat doesn't remove any doubt that the notes give."], "run_times": {"this_calculation": ["Our DFT code, r²SCAN+rVV10 single point, 4 runs (50 atoms, 1 k-point): from 44 s (charged cell) to 1.9 min (spin-polarised) on 4 vCPUs (Intel Xeon), summing to 4.4 min.", "pydefect, finite-size charge corrections, 2 runs: 2 s each on 4 vCPUs (Intel Xeon).", "Our DFT code, r²SCAN+rVV10 single point with band energies, 2 runs (10 atoms, 4×4×4 k-mesh): 29 s (bands at 4 k-points) and 40 s (bands at 26 k-points) on 4 vCPUs (Intel Xeon).", "Together these used 23 vCPU-minutes."]}}], "notes_on_the_results": {"notes": ["Aligned by the mean electrostatic potential, HSE06's valence-band top lies 0.29 eV below r²SCAN+rVV10's, and its conduction-band bottom 0.19 eV above r²SCAN+rVV10's, whose gap is 1.00 eV with the supercell's settings. Unless it is said below, a deep level stays put while those edges move, so its depth changes by that edge's shift.", "At a charge of −1, it has 4 Se at 2.49 to 2.61 Å, where In had 4 Se at 2.52 to 2.64 Å. At a charge of +1, it has 4 Se at 2.55 to 2.72 Å, where In had 4 Se at 2.52 to 2.64 Å, and one Se atom has moved 0.9 Å off its site, and two Se have formed a bond of 2.47 Å.", "At a charge of +1, but for the move of the valence-band top to HSE06's, holes are bound hardly more deeply than in the perfect crystal, if at all, and may lie on the host. So that charge isn't counted. Whether a charge more positive than −1 is stable isn't known, since that turns on an energy that this method can't give.", "These numbers aren't settled, and are only for information. With the Fermi level at the valence-band top, the formation energy came out at 1.26 eV at a charge of +1. Counted from the valence-band top, the runs put the level (+1/−1) at 0.07 eV.", "With the Fermi level less than 0.08 eV below the conduction-band bottom its energy is below zero, so it would form until it had pushed the Fermi level back.", "The remaining notes are on the crystal's structure and ground state.", "The crystal lies 9 meV per atom above another structure of this formula, one built by analogy with a form of In₂S₃, in space group I4_1/amd.", "At its size, the gap in r²SCAN+rVV10 is typically 20 to 40% too narrow, by our tests, and can be under half the real one."]}, "run_times": {"this_property": ["Our DFT code, r²SCAN single point, 2 runs (10 atoms): 14 s (36 k-points) and 36 s (135 k-points) on 4 vCPUs (AMD EPYC).", "Our DFT code, r²SCAN single point with band energies, 2 runs (10 atoms, 36 k-points): 15 s (bands at 5 k-points) and 38 s (bands at 64 k-points) on 4 vCPUs (AMD EPYC).", "Our DFT code, HSE06 single point (10 atoms, 4×4×4 k-mesh): 2.8 min on 16 vCPUs (AMD EPYC).", "Our DFT code, r²SCAN single point with band energies (10 atoms, 4×4×4 k-mesh, bands at 4 k-points): 24 s on 4 vCPUs (AMD EPYC).", "Our DFT code, r²SCAN DFPT Γ-point phonons, permittivity and Born charges with their ground state (10 atoms, 100 k-points, further k-points of its own for the field's response): 2.2 min on 16 vCPUs (AMD EPYC).", "pydefect, finite-size charge corrections, 11 runs: 1 to 3 s each on 4 vCPUs (AMD EPYC), summing to 19 s.", "Its runs, timed or not, include those on the perfect crystal, and any on an element, but not those behind its hull of competing phases."]}}